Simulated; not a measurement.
{"formula": "NiNb4S8", "space_group": "P6_3/mmc", "property": "surface energy and work function", "of": {"face": "(1 0 -1 0)", "termination": "2 Nb, with 4 S at 0.93 Å beneath it as cut"}, "method": {"name": "r²SCAN on a slab", "program": "dft", "known_error": "In our r²SCAN tests on four faces of Fe and Ni, work functions were 0.25 to 1.0 eV too low, and Fe's mean surface energy matched measurement; other magnets' are untested."}, "notes": ["The slab was started in the crystal's magnetic order, and no other was tried at the face.", "The surface stress is rough: in our test on one face of a metal, it went from 0.8 to 1.9 N/m with the mesh and the thickness.", "The moments are sizes, for each element's outermost atoms, however deep those lie. Each is within a sphere whose radius is about 0.4 of its atom's shortest bond, so a change in that bond at the face changes the value by that alone.", "The cut parts a slightly buckled plane of atoms, and a face that ends in the whole plane can have very different values.", "The cut breaks 10.0 Nb–Nb (3.35 to 3.49 Å) and 10.0 Nb–S (2.51 Å) bonds per nm², for the two new faces together.", "The slab is bare and stoichiometric. A learned potential (PET-OMat) chose its cut and starting positions, from which r²SCAN relaxed it. A reconstruction may have been missed, and no other thickness was tried.", "The remaining notes are on the crystal's structure and ground state.", "Without a U, r²SCAN can turn an insulating sulfide or selenide with moments into a metal, as r²SCAN did GaV₄S₈ in our tests, though most such metals had no gap in HSE06 either.", "r²SCAN can give a metal moments that are too large, or that the real one lacks, and can choose the wrong order."], "values": {"surface_energy_J_per_m2": 1.21, "work_function_eV": 4.16, "tensile_surface_stress_averaged_over_directions_N_per_m": 0.8, "outer_atoms_move_out_from_slab_middle_A": {"Nb": -0.3}, "moment_within_spheres_of_topmost_atoms_μB": {"Ni": 1.18}, "their_moment_within_spheres_in_the_crystal_μB": {"Ni": 1.23}}, "structure": {"cell": {"a": 6.692, "c": 11.988}, "sites": [["Ni", "2a", 0, 0, 0], ["Nb", "2b", 0, 0, 0.25], ["Nb", "6h", 0.493, 0.986, 0.25], ["S", "4f", "1/3", "2/3", 0.1166], ["S", "12k", 0.1667, 0.3334, 0.6209]], "relaxed_in": "r²SCAN", "starting_structure": "a calculated one from the Materials Project", "slab": {"atoms": 52, "thickness_A": 11.6, "surface_cell": {"a": 6.69, "b": 11.99, "gamma": 90.0}}}, "ground_state": {"method": "r²SCAN", "program": "dft", "energy_above_hull_meV_per_atom": 0, "magnetic_order": "ferromagnetic"}, "run_times": {"this_property": ["The learned potential PET-OMat, first guess at the structure, which DFT may not use (26 atoms): 8 s on 4 vCPUs (Intel Xeon).", "The learned potential PET-OMat, screening and relaxations of candidate slabs, 4 runs: from 70 s (at most 96 atoms, 1 face) to 7.5 min (at most 154 atoms, 9 faces) on 16 vCPUs, summing to 12 min.", "r²SCAN relaxation in a fixed cell, 4 runs (spin-polarised, cell with vacuum): from 37 s (26 atoms, 36 k-points, 4 steps) to 5.7 min (52 atoms, 18 k-points, 8 steps) on 16 vCPUs (AMD EPYC), summing to 12 min.", "r²SCAN single point, 8 runs (spin-polarised): from 44 s (26 atoms, 486 k-points) to 4.5 min (52 atoms, 36 k-points, cell with vacuum) on 16 vCPUs (AMD EPYC), summing to 19 min.", "Together these used 12 vCPU-hours.", "These runs were for 4 cuts of its faces together."]}}